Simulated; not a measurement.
{"formula": "C8H6N2O3S", "space_group": "P2_12_12_1", "property": "orbital make-up of the electronic states", "method": {"name": "r²SCAN+rVV10, with Löwdin's projections of the states", "program": "our DFT code", "known_error": "In our tests on 61 crystals, our DFT code and VASP agreed within 0.05 eV on a centre and 1 point on a share nine times in ten, but another choice of orbitals often changes a share by 10 to 60% of itself, and typically moves a centre by 0.1 eV, or by 0.3 for an early metal's d and 0.7 for a metal's p."}, "notes": ["Our DFT code projects the states on free atoms' orbitals, made orthogonal by Löwdin's method, and our own script averages over energy, so counts and shares are approximate.", "A shell's centre is the mean energy of the middle 80% of its filled states, over all its element's atoms, and its marks are the means around their 10% and 90% points. Its count includes its share of the bonds, so a formally empty shell has one too.", "What a shell has below the lowest energy that is counted, as in the 2s bands of N, O and F, is left out, so its count can be short.", "Energies are from the valence-band top, and states are counted down to −12 eV. A shell may have gaps between its marks, so its centre is a mean and needn't be a level. Weight in a distant band can pull a mark far out, and the centre too.", "The shares of the highest filled and the lowest empty state are means over any states that are degenerate with them. Those within 0.3 eV can differ, since a flatter band nearby can outweigh that state.", "The rest of the states lies in shells that aren't named, such as most elements' outer s, or in no orbital, as between the atoms.", "The remaining notes are on the crystal's structure and ground state.", "In a crystal of molecules, the gap in r²SCAN+rVV10 was typically 35 to 45% narrower than by G₀W₀ in our tests."], "values": {"filled_shells": {"C 2p": {"electrons_per_atom": 2.8, "centre_eV": -4.75, "lower_mark_eV": -9.2, "upper_mark_eV": -1.2}, "H 1s": {"electrons_per_atom": 0.7, "centre_eV": -5.6, "lower_mark_eV": -9.1, "upper_mark_eV": -3.0}, "O 2p": {"electrons_per_atom": 4.5, "centre_eV": -3.23, "lower_mark_eV": -8.1, "upper_mark_eV": -0.9}, "N 2p": {"electrons_per_atom": 2.7, "centre_eV": -4.5, "lower_mark_eV": -8.3, "upper_mark_eV": -2.2}, "S 3p": {"electrons_per_atom": 2.7, "centre_eV": -4.73, "lower_mark_eV": -8.0, "upper_mark_eV": -0.7}}, "shares_within_0.3_eV_of_the_valence_band_top_percent": {"O 2p": 49, "S 3p": 18, "C 2p": 18, "N 2p": 2, "H 1s": 1, "the rest": 12}, "shares_within_0.3_eV_of_the_conduction_band_bottom_percent": {"O 2p": 40, "C 2p": 31, "N 2p": 24, "S 3p": 1, "the rest": 4}, "shares_of_the_highest_filled_state_percent": {"O 2p": 47, "C 2p": 20, "S 3p": 19, "N 2p": 2, "H 1s": 1, "the rest": 12}, "shares_of_the_lowest_empty_state_percent": {"O 2p": 38, "C 2p": 34, "N 2p": 23, "S 3p": 1, "the rest": 4}}, "structure": {"cell": {"a": 5.232, "b": 10.622, "c": 14.768}, "sites": [["C", "4a", 0.0528, 0.1515, 0.0461], ["C", "4a", 0.0917, 0.1009, 0.9603], ["C", "4a", 0.0665, 0.5056, 0.571], ["C", "4a", 0.0801, 0.6772, 0.8066], ["C", "4a", 0.1426, 0.6067, 0.3986], ["C", "4a", 0.1922, 0.3496, 0.2561], ["C", "4a", 0.1991, 0.4895, 0.9285], ["C", "4a", 0.2385, 0.5379, 0.0155], ["H", "4a", 0.0681, 0.2167, 0.7369], ["H", "4a", 0.0429, 0.4662, 0.6383], ["H", "4a", 0.1193, 0.7418, 0.8623], ["H", "4a", 0.1725, 0.6453, 0.3315], ["H", "4a", 0.1752, 0.2262, 0.0712], ["H", "4a", 0.2441, 0.1344, 0.917], ["O", "4a", 0.0503, 0.935, 0.72], ["O", "4a", 0.0945, 0.6682, 0.1296], ["O", "4a", 0.0932, 0.1771, 0.5008], ["N", "4a", -0.0112, 0.8745, 0.2849], ["N", "4a", 0.0705, 0.6344, 0.0511], ["S", "4a", 0.0641, 0.0304, 0.6466]], "relaxed_in": "r²SCAN+rVV10", "starting_structure": "a measured one from the Crystallography Open Database"}, "ground_state": {"method": "r²SCAN+rVV10", "program": "our DFT code", "energy_above_hull_meV_per_atom": 471, "magnetic_order": "none"}, "notes_on_the_results": {"notes": ["The remaining notes are on the crystal's structure and ground state.", "Its volume ends 7% smaller than in the measured structure from which it began. The calculation leaves out thermal and zero-point expansion."]}, "run_times": {"this_property": ["Our DFT code, r²SCAN+rVV10 single point with density of states (80 atoms, 45 k-points, 264-point k-mesh for the density of states): 8.4 min on 16 vCPUs (Intel Xeon)."]}}